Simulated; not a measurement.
{"formula": "C11H14N4", "space_group": "P-1", "property": "Bader charges", "method": {"name": "r²SCAN+rVV10, with Bader's analysis of the density", "program": "our DFT code", "known_error": "In our tests on over 100 crystals, our DFT code's and VASP's mean charges of an element differed by 0.01 e in the median, and by about 0.3 e at most, in perchlorates, where our DFT code's match a calculation with all the electrons."}, "notes": ["Sites are numbered by element in the order of the structure's list, and are given only where an element's atoms differ by 0.05 e or more.", "A Bader charge is not an oxidation state: in a salt it's usually smaller, and in an alloy it also counts how the atoms share the space.", "Our own script averages the atoms' charges, and gives any maximum of the density on a bond between two like atoms of a non-metal or metalloid to those atoms.", "The remaining notes are on the crystal's structure and ground state.", "In a crystal of molecules, the gap in r²SCAN+rVV10 was typically 35 to 45% narrower than by G₀W₀ in our tests."], "structure": {"cell": {"a": 8.276, "b": 8.406, "c": 8.938, "alpha": 71.22, "beta": 89.4, "gamma": 58.14}, "sites": [["C", "2i", -0.0108, 0.1915, 0.1619], ["C", "2i", 0.198, 0.6745, 0.3862], ["C", "2i", 0.207, 0.9158, 0.4307], ["C", "2i", 0.2196, 0.483, 0.3994], ["C", "2i", 0.2082, 0.2339, 0.9913], ["C", "2i", 0.243, 0.0427, 0.4893], ["C", "2i", 0.2733, 0.7137, 0.5003], ["C", "2i", 0.2855, 0.2216, 0.8508], ["C", "2i", 0.4156, 0.3051, 0.0737], ["C", "2i", 0.4345, 0.2498, 0.8276], ["C", "2i", 0.4979, 0.7055, 0.0591], ["H", "2i", -0.0045, 0.2893, 0.2139], ["H", "2i", 0.017, 0.1684, 0.9335], ["H", "2i", 0.1085, 0.1652, 0.5044], ["H", "2i", 0.1609, 0.763, 0.8636], ["H", "2i", 0.1519, 0.4395, 0.4958], ["H", "2i", 0.1544, 0.4961, 0.287], ["H", "2i", 0.2299, 0.1847, 0.767], ["H", "2i", 0.3045, 0.1106, 0.4029], ["H", "2i", 0.3428, 0.9519, 0.6056], ["H", "2i", 0.3725, 0.3589, 0.4306], ["H", "2i", 0.3635, 0.609, 0.6178], ["H", "2i", 0.3801, 0.6837, 0.0738], ["H", "2i", 0.4629, 0.34, 0.1649], ["H", "2i", 0.5, 0.2366, 0.7228], ["N", "2i", 0.0606, 0.2058, 0.0158], ["N", "2i", 0.0909, 0.8419, 0.2552], ["N", "2i", 0.0977, 0.9868, 0.2844], ["N", "2i", 0.2736, 0.2739, 0.1015]], "relaxed_in": "r²SCAN+rVV10", "starting_structure": "a measured one from the Crystallography Open Database"}, "values": {"mean_charges_e": {"C": 0.28, "H": 0.08, "N": -1.06}, "charges_of_unlike_sites_e": {"C1": 0.77, "C2": 0.51, "C3": 0.41, "C4": -0.02, "C5": 1.07, "C6": -0.02, "C7": -0.05, "C8": -0.03, "C9": 0.54, "C10": -0.04, "C11": -0.05, "H1": 0.09, "H2": 0.49, "H3": 0.05, "H4": 0.06, "H5": 0.02, "H6": 0.06, "H7": 0.06, "H8": 0.07, "H9": 0.03, "H10": 0.02, "H11": 0.07, "H12": 0.05, "H13": 0.03, "H14": 0.07, "N1": -1.31, "N2": -0.78, "N3": -0.86, "N4": -1.31}, "mean_basin_volumes_Å3": {"C": 9.6, "H": 6.1, "N": 13.2}}, "ground_state": {"method": "r²SCAN+rVV10", "program": "our DFT code", "energy_above_hull_meV_per_atom": 170, "magnetic_order": "none"}, "notes_on_the_results": {"notes": ["The remaining notes are on the crystal's structure and ground state.", "Its volume ends 9% smaller than in the measured structure from which it began. The calculation leaves out thermal and zero-point expansion."]}, "run_times": {"this_property": ["Our DFT code, r²SCAN+rVV10 single point with Bader charges (58 atoms, 90 k-points): 33 s on 16 vCPUs (AMD EPYC)."]}}